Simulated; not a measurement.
{"formula": "RbNa6SbO6", "space_group": "R-3m", "property": "effective masses", "method": {"name": "r²SCAN without spin–orbit coupling or phonons, as the bare bands' conductivity masses, averaged over each edge's carriers at 300 K", "program": "The DFT code and BoltzTraP2 26.3.1", "known_error": "We have no test on bands as narrow as its holes', whose masses depend strongly on the functional, and whose real carriers often hop as small polarons, while in our tests the electrons' masses of 12 semiconductors were 8% off HSE06's."}, "notes": ["A carrier's mass is the harmonic mean over directions.", "The distance to the next band is the least at one k-point, among the states within 0.1 eV of the edge.", "A density-of-states mass gives the effective density of states at 300 K, and can lie under the conductivity mass where a band isn't parabolic.", "The remaining notes are on the crystal's structure and ground state.", "The gap in r²SCAN is typically 20 to 30% too narrow, by our tests."], "structure": {"cell": {"a": 9.32, "c": 7.764}, "sites": [["Rb", "3a", 0, 0, 0], ["Na", "18g", 0.3389, 0, 0.5], ["Sb", "3b", 0, 0, 0.5], ["O", "18h", 0.1033, 0.8967, 0.654]], "relaxed_in": "r²SCAN", "starting_structure": "a calculated one, made by putting other elements into a structure from the Materials Project or the Crystallography Open Database and relaxing it with the learned potential PET-OMat"}, "values": {"electron_mass_mₑ": 0.36, "electron_masses_by_direction_mₑ": {"in the ab plane": 0.35, "along c": 0.39}, "electron_density_of_states_mass_mₑ": 0.35, "effective_density_of_conduction_states_at_300_K_per_cm3": 5.3e+18, "conduction_bottom_at": "Γ", "distance_to_the_next_conduction_band_eV": 3.56, "hole_mass_mₑ": 8.9, "hole_masses_by_direction_mₑ": {"in the ab plane": 7.6, "along c": 14}, "hole_density_of_states_mass_mₑ": 7.2, "effective_density_of_valence_states_at_300_K_per_cm3": 4.9e+20, "valence_top_at": "Γ", "distance_to_the_next_valence_band_eV": 0.0}, "ground_state": {"method": "r²SCAN", "program": "dft", "energy_above_hull_meV_per_atom": 49, "magnetic_order": "none"}, "run_times": {"this_property": ["r²SCAN single point with band energies, 4 runs (14 atoms, 54 k-points): from 7 s (bands at 12 k-points) to 14 s (bands at 51 k-points) on 4 vCPUs (Intel Xeon), summing to 44 s.", "r²SCAN single point with band energies, 2 runs (14 atoms, 54 k-points, bands at 320 k-points): 10 to 13 s each on 16 vCPUs (Intel Xeon).", "BoltzTraP2, band interpolation and Boltzmann transport (14 atoms, 5 bands, 138 irreducible k-points): 10 s on 4 vCPUs (AMD EPYC).", "Together these used 9.7 vCPU-minutes."]}}